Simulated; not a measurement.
{"formula": "GeS", "space_group": "Pnma", "property": "the electronic permittivity and Born charges in a chosen functional, on the same structure", "method": {"name": "the electrons' response, starting from the crystal as relaxed in r²SCAN+rVV10", "program": "our DFT code", "settings": {"functional": "r2scan"}, "run_in": "r²SCAN", "as_run": ["Our DFT code calculated the response to a field by perturbation theory in r²SCAN, on the structure from r²SCAN+rVV10."], "by_quantity": ["birefringence: r²SCAN, on the structure from r²SCAN+rVV10, of the electrons alone, at long wavelengths; in size", "electronic permittivity: r²SCAN, on the structure from r²SCAN+rVV10", "refractive index: r²SCAN, on the structure from r²SCAN+rVV10, of the electrons alone, at long wavelengths"], "in_general": "Perturbation theory in the chosen functional, with no U, gives the electrons' response to a uniform field, with local fields and exchange and correlation. The structure and magnetic order stay the ground state's, so a difference between functionals is the electrons' alone. Against about 20 crystals' measurements, the mean permittivity in PBEsol was typically 10% high, in r²SCAN 4% high and in HSE06 2% off, more at narrow gaps. Our DFT code, or in a repeat VASP, gives the permittivity and the Born charges, and our own scripts impose the crystal's symmetry and the charges' sum rule, and take square roots for the indices."}, "notes": ["Our DFT code calculated the response to a field by perturbation theory in r²SCAN, on the structure from r²SCAN+rVV10."], "values": {"electronic_permittivity_in_r²SCAN": 10.64, "refractive_index_in_r²SCAN": 3.261, "birefringence_in_r²SCAN": 0.127}, "structure": {"cell": {"a": 10.574, "b": 3.604, "c": 4.424}, "sites": [["Ge", "4c", 0.1244, 0.25, 0.1302], ["S", "4c", 0.3476, 0.25, 0.9902]], "relaxed_in": "r²SCAN+rVV10", "starting_structure": "a measured one from the Crystallography Open Database"}, "notes_on_the_results": {"notes": ["Electronic permittivity ε∞, with the ions held: 10.69 along a, 11.02 along b and 10.19 along c, with a mean of 10.64. Well below the gap and above the vibrations, the mean gives a refractive index of 3.261, and the birefringence is 0.127. Light that passes straight through the layers has indices of 3.193 and 3.320, which differ by 0.127.", "Born charges in e, as means over directions: Ge +2.71 (principal values +2.26, +2.91 and +2.95), S −2.71 (principal values −3.49, −2.95 and −1.68)."]}, "run_times": {"this_calculation": ["Our DFT code, r²SCAN single point (8 atoms, 120 k-points): 5 s on 4 vCPUs (Intel Xeon).", "Our DFT code, r²SCAN DFPT permittivity and Born charges with their ground state (8 atoms, 120 k-points, 288-point k-mesh for the field's response in a reduced basis): 4.6 min on 16 vCPUs (Intel Xeon).", "Together these used 73 vCPU-minutes."]}}